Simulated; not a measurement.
{"formula": "Pb3(AsO4)2", "space_group": "P2_1/c", "property": "spin–orbit splittings at the band edges", "method": {"name": "r²SCAN with spin–orbit coupling", "program": "dft", "known_error": "In our tests on 11 semiconductors with no atom heavier than tellurium, r²SCAN's split-off energies were typically 5% under the measured ones (in Carrier and Wei, arXiv:cond-mat/0403409), while its gaps are usually too narrow, and its spin splittings have had only one test against measurement (Sakano et al., arXiv:1205.3005)."}, "notes": ["The bands, and so the gap, were made self-consistent with spin–orbit coupling, with no atom moved.", "The crystal has an inversion, which with time reversal keeps every level twofold, so no band's spins are split.", "Coordinates of k are in the reciprocal axes of the conventional cell.", "The remaining notes are on the crystal's structure and ground state.", "The gap in r²SCAN is typically 20 to 30% too narrow, by our tests.", "With spin–orbit coupling a gap in r²SCAN is usually too narrow, so it needn't be nearer the real one than the gap without."], "values": {"r²SCAN_gap_without_the_coupling_eV": 3.93, "r²SCAN_gap_with_the_coupling_eV": 3.64, "valence_top_at": "zone-boundary point k = (0.5, 0.5, 0)", "conduction_bottom_at": "near k = (0.25, 0.46, −0.38)", "valence_spin_splitting_meV": 0, "valence_spin_splitting_coefficient_α_eV_Å": 0, "conduction_spin_splitting_meV": 0, "conduction_spin_splitting_coefficient_α_eV_Å": 0}, "structure": {"cell": {"a": 7.511, "b": 6.221, "c": 9.434, "beta": 114.78}, "sites": [["Pb", "2a", 0, 0, 0], ["Pb", "4e", 0.3776, 0.0882, 0.7873], ["As", "4e", 0.2028, 0.5181, 0.9026], ["O", "4e", 0.0359, 0.0354, 0.7203], ["O", "4e", 0.255, 0.201, 0.5233], ["O", "4e", 0.2799, 0.7378, 0.0162], ["O", "4e", 0.3195, 0.0306, 0.2844]], "relaxed_in": "r²SCAN", "starting_structure": "a measured one from the Crystallography Open Database"}, "ground_state": {"method": "r²SCAN", "program": "dft", "energy_above_hull_meV_per_atom": 0, "magnetic_order": "none"}, "notes_on_the_results": {"notes": ["Without the coupling, neither edge is a threefold level that lies clear of the other bands, so no split-off energy is given."]}, "run_times": {"this_property": ["r²SCAN+SOC single point with band energies (26 atoms, 24 k-points, with a search for the band edges over many further k-points): 48 s on 16 vCPUs (AMD EPYC)."]}}